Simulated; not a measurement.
{"formula": "Y6InAs2Se3", "space_group": "C2/m", "property": "relaxed structure and formation energy", "method": {"name": "r²SCAN+rVV10", "program": "dft"}, "notes": ["A learned potential took the relaxation's first steps, and DFT finished it. No distortion of lower symmetry was looked for, except any that an order of spins or orbitals brings, so the crystal may be unstable against one.", "The hull is built from a list of measured and predicted phases of these elements, in the same method. Most of those were relaxed by a learned potential and then loosely by DFT, which in a few left the potential's cell as it was.", "In our tests the cohesive energies of 22 transition metals missed by 0.4 eV per atom on average, and a compound carries its elements' errors in proportion.", "The states at the Fermi level are averaged over about 0.1 eV.", "A label such as Y1 counts that element's sites, in the structure's order.", "The formation energy is relative to hcp Y (ferromagnetic in r²SCAN+rVV10, unlike the real metal; the moments lower that metal by about 40 meV per Y atom), fcc In, grey As and trigonal Se.", "Our list of phases has no other structure of this formula, so none was compared."], "values": {"formation_energy_eV_per_atom": -1.744, "energy_above_hull_meV_per_atom": 45, "cohesive_energy_eV_per_atom": 5.32, "band_gap_eV": 0.0, "states_at_fermi_level_per_eV_per_atom": 0.28, "unenhanced_sommerfeld_coefficient_mJ_per_K2_per_mol_of_atoms": 0.66, "density_g_per_cm3": 5.73, "volume_Å3_per_atom": 25.0, "magnetic_order": "none", "dimensions_of_bonding": 3, "is_polar": false, "nearest_neighbours_Å": {"Y–As": 2.85, "Y–Se": 2.87, "Y–In": 2.96}, "neighbours": {"Y1": "2 As at 2.88 Å, 3 Se (1 at 2.89 and 2 at 2.99 Å) and 1 In at 2.96 Å", "Y2": "3 As at 2.85 Å and 3 Se (2 at 2.96 and 1 at 3.00 Å) [YAs₃Se₃ octahedron]", "Y3": "3 Se (2 at 2.87 and 1 at 3.00 Å), 1 As at 2.91 Å and 2 In at 2.97 Å [YSe₃As, with angles of 90, 92 and 178°]", "In": "6 Y (2 at 2.96 and 4 at 2.97 Å) [octahedron, angles 87 to 93°]", "As": "6 Y (3 at 2.85, 2 at 2.88 and 1 at 2.91 Å)", "Se1": "6 Y (4 at 2.87 and 2 at 3.00 Å)", "Se2": "6 Y at 2.89 to 3.00 Å"}, "shortest_distances_of_other_pairs_Å": {"Y–Y": 3.97}, "lowest_mixture_of_other_formulas": [{"formula": "Y2AsSe", "space_group": "I4_1/amd", "share_of_atoms": 0.667, "formation_energy_eV_per_atom": -2.007, "structure_is_by_analogy": true}, {"formula": "Y2InSe", "space_group": "Cmcm", "share_of_atoms": 0.333, "formation_energy_eV_per_atom": -1.352, "structure_is_from": "Alexandria"}], "energy_above_that_mixture_meV_per_atom": 45}, "structure": {"cell": {"a": 18.084, "b": 4.069, "c": 8.381, "beta": 103.37}, "sites": [["Y", "4i", 0.168, 0, 0.0927], ["Y", "4i", 0.1705, 0, 0.576], ["Y", "4i", 0.4976, 0, 0.7408], ["In", "2a", 0, 0, 0], ["As", "4i", 0.3323, 0, 0.6642], ["Se", "2c", 0, 0, 0.5], ["Se", "4i", 0.3322, 0, 0.1692]], "relaxed_in": "r²SCAN+rVV10", "before_relaxation": {"source": "a calculated one from the Alexandria database", "space_group": "C2/m", "cell": {"a": 18.169, "b": 4.104, "c": 8.421, "beta": 103.34}, "sites": [["Y", "4i", 0.169, 0, 0.0933], ["Y", "4i", 0.1708, 0, 0.5763], ["Y", "4i", 0.4976, 0, 0.7393], ["In", "2a", 0, 0, 0], ["As", "4i", 0.3326, 0, 0.6647], ["Se", "2c", 0, 0, 0.5], ["Se", "4i", 0.3327, 0, 0.1689]]}}, "notes_on_the_results": {"notes": ["Through its 2 As and 3 Se, Y1 shares edges with 8 Y, and corners with 9 Y (Y–As/Se–Y 91 to 179°). Through its 3 As and 3 Se, Y2 shares edges with 12 Y, and corners with 6 Y (Y–As/Se–Y 178 to 180°). Through its 1 As and 3 Se, Y3 shares edges with 5 Y, and corners with 10 Y (Y–Se/As–Y 90 to 180°). That count leaves out In.", "No lower state came from starting with parallel spins."], "on_the_method": {"known_error": "On compounds with a large volume per atom in our tests, it missed measured formation enthalpies by 0.06 eV per atom and volumes by 1.7% on average. Its competing phases and elements may have used any of our builds. Put on one zero, their energies agreed within 0.13 meV per atom in nine of ten, but about one magnetic run in fifty ended in another state."}}, "run_times": {"relaxation_and_ground_state": ["The learned potential PET-MAD, first guess at the structure, which DFT may not use (12 atoms): 12 s on 4 vCPUs (AMD EPYC).", "r²SCAN+rVV10 single point (12 atoms, 36 k-points, spin-polarised): 24 s on 4 vCPUs (AMD EPYC).", "r²SCAN+rVV10 single point, 4 runs (12 atoms): from 7 s (120 k-points, light settings) to 12 s (288 k-points) on 16 vCPUs (AMD EPYC), summing to 42 s.", "r²SCAN+rVV10 relaxation (12 atoms, 144 k-points, 5 steps): 15 s on 16 vCPUs (AMD EPYC).", "r²SCAN+rVV10 single point with band energies (12 atoms, 160 k-points, bands at 225 k-points): 18 s on 16 vCPUs (AMD EPYC).", "Together these used 22 vCPU-minutes."]}}